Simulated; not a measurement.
{"formula": "Rb2Mo3O10", "space_group": "C2/c", "property": "elastic stiffness", "method": {"name": "r²SCAN, from the stresses under strains of about 1% with the atoms relaxed, at 0 K", "program": "dft", "known_error": "In our tests of r²SCAN on semiconductors and insulators without moments, the bulk modulus was typically 6% from the measured one (167 crystals), and the shear modulus 4%, mostly too high (57)."}, "notes": ["The constants are the independent ones, in Voigt's notation, with x along a and y in the plane of a and b.", "The first three moduli are a polycrystal's, as Hill's means of Reuss's and Voigt's bounds, and they give the sound speeds and the Debye temperature. The hydrostatic bulk modulus is a single crystal's, in the limit of zero pressure. The minimum conductivity is Cahill's estimate of what vibrations alone would carry in the same solid fully disordered, at high temperature, and isn't the crystal's.", "An elastically stable crystal can still have unstable vibrations.", "The remaining notes are on the crystal's structure and ground state.", "In a wide-gap oxide of Ti, V, Nb, Ta, Mo or W, the gap in r²SCAN is typically 0 to 15% below the measured edge of absorption, by our tests."], "values": {"bulk_modulus_GPa": 23.1, "shear_modulus_GPa": 9.7, "young_modulus_GPa": 25.4, "poisson_ratio": 0.32, "elastically_stable": true, "elastic_constants_GPa": {"C11": 32.4, "C12": 15.7, "C13": 22.2, "C22": 30.1, "C23": 15.4, "C33": 46.5, "C44": 8.0, "C55": 20.1, "C66": 7.2, "C15": -3.0, "C25": -3.4, "C35": -2.6, "C46": -2.6}, "density_g_per_cm3": 3.88, "hydrostatic_bulk_modulus_GPa": 22.2, "bulk_modulus_bounds_GPa": [22.2, 24.0], "shear_modulus_bounds_GPa": [8.6, 10.8], "universal_anisotropy_index": 1.4, "bulk_over_shear_modulus": 2.39, "young_moduli_along_x_y_z_GPa": [19.0, 21.6, 30.3], "linear_compressibilities_along_x_y_z_per_TPa": [16.1, 22.1, 6.9], "longitudinal_sound_speed_km_per_s": 3.04, "transverse_sound_speed_km_per_s": 1.58, "mean_sound_speed_km_per_s": 1.77, "debye_temperature_K": 202, "minimum_lattice_thermal_conductivity_W_per_m_K": 0.51}, "structure": {"cell": {"a": 14.16, "b": 8.179, "c": 9.232, "beta": 97.91}, "sites": [["Rb", "8f", 0.1815, 0.0851, 0.1592], ["Mo", "4e", 0, 0.7874, 0.25], ["Mo", "8f", 0.1079, 0.4283, 0.5227], ["O", "8f", 0.0248, 0.4205, 0.9068], ["O", "8f", 0.0517, 0.0823, 0.883], ["O", "8f", 0.1193, 0.2754, 0.6814], ["O", "8f", 0.142, 0.3103, 0.3859], ["O", "8f", 0.2002, 0.4395, 0.0817]], "relaxed_in": "r²SCAN", "starting_structure": "a calculated one from the Materials Project"}, "ground_state": {"method": "r²SCAN", "program": "dft", "energy_above_hull_meV_per_atom": 0, "magnetic_order": "none"}, "run_times": {"this_property": ["r²SCAN relaxation in a fixed cell for the elastic constants, 5 runs (30 atoms, 36 k-points): from 4 s (6 steps) to 5 s (8 steps) on one H100 GPU, summing to 22 s.", "r²SCAN relaxation in a fixed cell for the elastic constants, 3 runs (30 atoms, 36 k-points): from 19 s (6 steps) to 49 s (8 steps) on 16 vCPUs, summing to 90 s.", "r²SCAN relaxation in a fixed cell for the elastic constants (30 atoms, 36 k-points, 4 steps): 80 s on 4 vCPUs (Intel Xeon Platinum 8488C).", "Together these used 29 vCPU-minutes and 22 s of an H100."]}}